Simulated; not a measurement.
{"formula": "YAg3P2S8", "space_group": "C2/c", "property": "orbital make-up of the electronic states", "method": {"name": "r²SCAN, with Löwdin's projections of the states", "program": "our DFT code", "known_error": "In our tests on 61 crystals, our DFT code and VASP agreed within 0.05 eV on a centre and 1 point on a share nine times in ten, but another choice of orbitals often changes a share by 10 to 60% of itself, and typically moves a centre by 0.1 eV, or by 0.3 for an early metal's d and 0.7 for a metal's p."}, "notes": ["Our DFT code projects the states on free atoms' orbitals, made orthogonal by Löwdin's method, and our own script averages over energy, so counts and shares are approximate.", "A shell's centre is the mean energy of the middle 80% of its filled states, over all its element's atoms, and its marks are the means around their 10% and 90% points. Its count includes its share of the bonds, so a formally empty shell has one too.", "Energies are from the valence-band top, and states are counted down to −12 eV, or −17 for Y 4d, P 3p and S 3p. A shell may have gaps between its marks, so its centre is a mean and needn't be a level. Weight in a distant band can pull a mark far out, and the centre too.", "The shares of the highest filled and the lowest empty state are means over any states that are degenerate with them. Those within 0.3 eV can differ, since a flatter band nearby can outweigh that state.", "The rest of the states lies in shells that aren't named, such as most elements' outer s, or in no orbital, as between the atoms. Most metals' empty p shells aren't projected on, so their neighbours' counts and shares take in part of that weight.", "The d shell of Y is wide enough to take in part of the neighbours' states, so its weight in the filled states can be too high.", "The remaining notes are on the crystal's structure and ground state.", "r²SCAN puts Cu's and Ag's filled d levels too high, so such a compound's gap is typically 0.6 to 1.1 eV too narrow, and can close."], "values": {"filled_shells": {"Ag 4d": {"electrons_per_atom": 9.9, "centre_eV": -3.06, "lower_mark_eV": -4.3, "upper_mark_eV": -1.4}, "Y 4d": {"electrons_per_atom": 1.7, "centre_eV": null, "lower_mark_eV": null, "upper_mark_eV": -1.0}, "P 3p": {"electrons_per_atom": 2.8, "centre_eV": null, "lower_mark_eV": null, "upper_mark_eV": -4.1}, "S 3p": {"electrons_per_atom": 4.6, "centre_eV": -2.92, "lower_mark_eV": -6.2, "upper_mark_eV": -0.7}}, "shares_within_0.3_eV_of_the_valence_band_top_percent": {"S 3p": 72, "Ag 4d": 23, "Y 4d": 1, "P 3p": 1, "the rest": 3}, "shares_within_0.3_eV_of_the_conduction_band_bottom_percent": {"Y 4d": 34, "S 3p": 28, "P 3p": 4, "Ag 4d": 1, "the rest": 33}, "shares_of_the_highest_filled_state_percent": {"S 3p": 75, "Ag 4d": 22, "the rest": 2}, "shares_of_the_lowest_empty_state_percent": {"Y 4d": 31, "S 3p": 27, "P 3p": 4, "Ag 4d": 1, "the rest": 36}}, "structure": {"cell": {"a": 17.012, "b": 9.281, "c": 9.454, "beta": 123.32}, "sites": [["Ag", "4e", 0, 0.0681, 0.25], ["Ag", "8f", 0.151, 0.1138, 0.7749], ["Y", "4e", 0, 0.4672, 0.25], ["P", "8f", 0.098, 0.2575, 0.0679], ["S", "8f", 0.0419, 0.3224, 0.5803], ["S", "8f", 0.1251, 0.0527, 0.0235], ["S", "8f", 0.1346, 0.2636, 0.3123], ["S", "8f", 0.1684, 0.4057, 0.0195]], "relaxed_in": "r²SCAN", "starting_structure": "a calculated one from the Materials Project"}, "ground_state": {"method": "r²SCAN", "program": "our DFT code", "energy_above_hull_meV_per_atom": 0, "magnetic_order": "none"}, "notes_on_the_results": {"notes": ["Part of Y 4d lies far down, among the s bands, which pull its lower mark down to −12.2 eV, and can pull its centre too, which comes out at −3.75 eV, so neither is given as a value.", "Part of P 3p lies far down, among the s bands, which pull its lower mark down to −13.4 eV, and can pull its centre too, which comes out at −8.08 eV, so neither is given as a value."]}, "run_times": {"this_property": ["Our DFT code, r²SCAN single point with density of states (28 atoms, 4×4×4 k-mesh, 448-point k-mesh for the density of states): 72 s on 16 vCPUs (AMD EPYC)."]}}